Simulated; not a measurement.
{"formula": "La4Ti5O2S12", "space_group": "Amm2", "property": "orbital make-up of the electronic states", "method": {"name": "r²SCAN, with Löwdin's projections of the states", "program": "our DFT code", "known_error": "In our tests on 61 crystals, our DFT code and VASP agreed within 0.05 eV on a centre and 1 point on a share nine times in ten, but another choice of orbitals often changes a share by 10 to 60% of itself, and typically moves a centre by 0.1 eV, or by 0.3 for an early metal's d and 0.7 for a metal's p."}, "notes": ["Our DFT code projects the states on free atoms' orbitals, made orthogonal by Löwdin's method, and our own script averages over energy, so counts and shares are approximate.", "A shell's centre is the mean energy of the middle 80% of its filled states, over all its element's atoms, and its marks are the means around their 10% and 90% points. Its count includes its share of the bonds, so a formally empty shell has one too.", "What a shell has below the lowest energy that is counted, as in the 2s bands of N, O and F, is left out, so its count can be short.", "Energies are from the valence-band top, and states are counted down to −12 eV. A shell may have gaps between its marks, so its centre is a mean and needn't be a level. Weight in a distant band can pull a mark far out, and the centre too.", "The shares of the highest filled and the lowest empty state are means over any states that are degenerate with them. Those within 0.3 eV can differ, since a flatter band nearby can outweigh that state.", "The rest of the states lies in shells that aren't named, such as most elements' outer s, or in no orbital, as between the atoms. Most metals' empty p shells aren't projected on, so their neighbours' counts and shares take in part of that weight.", "The d shell of La is wide enough to take in part of the neighbours' states, so its weight in the filled states can be too high.", "The f shell of La is empty in the free atom, so its count is mixed in from other states, and its weight in the filled states depends much on the projection.", "r²SCAN puts the empty f levels of La too low, so their share of the lowest empty states can be too high.", "The remaining notes are on the crystal's structure and ground state.", "r²SCAN can choose the wrong magnetic order, or give one to a crystal that really has none."], "caution": "The crystal's structure or ground state is in some doubt; see the notes after the results.", "values": {"filled_shells": {"La 5d": {"electrons_per_atom": 1.4, "centre_eV": -3.93, "lower_mark_eV": -5.7, "upper_mark_eV": -2.5}, "La 4f": {"electrons_per_atom": 0.2, "centre_eV": -2.96, "lower_mark_eV": -5.0, "upper_mark_eV": -1.6}, "Ti 3d": {"electrons_per_atom": 2.4, "centre_eV": -2.91, "lower_mark_eV": -5.6, "upper_mark_eV": -0.2}, "O 2p": {"electrons_per_atom": 4.8, "centre_eV": -5.51, "lower_mark_eV": -6.6, "upper_mark_eV": -3.5}, "S 3p": {"electrons_per_atom": 4.6, "centre_eV": -3.5, "lower_mark_eV": -5.2, "upper_mark_eV": -2.0}}, "shares_within_0.3_eV_of_the_valence_band_top_percent": {"Ti 3d": 84, "S 3p": 9, "La 5d": 2, "La 4f": 1, "the rest": 3}, "shares_within_0.3_eV_of_the_conduction_band_bottom_percent": {"Ti 3d": 76, "S 3p": 11, "La 5d": 6, "La 4f": 3, "O 2p": 1, "the rest": 4}, "shares_of_the_highest_filled_state_percent": {"Ti 3d": 87, "S 3p": 7, "La 5d": 1, "La 4f": 1, "the rest": 4}, "shares_of_the_lowest_empty_state_percent": {"Ti 3d": 78, "S 3p": 9, "La 5d": 4, "La 4f": 3, "the rest": 5}, "other_spins_edge_below_the_valence_band_top_eV": 0.05, "other_spins_edge_above_the_conduction_band_bottom_eV": 0.33, "top_and_bottom_have_opposite_spins": true}, "structure": {"cell": {"a": 8.514, "b": 14.59, "c": 14.628}, "sites": [["La", "4c", 0.2592, 0, 0], ["La", "4c", 0.2667, 0, 0.4214], ["La", "8f", 0.2643, 0.2082, 0.2155], ["Ti", "2a", 0, 0, 0.2267], ["Ti", "2a", 0, 0, 0.7199], ["Ti", "4d", 0, 0.1804, 0.5409], ["Ti", "4e", 0.5, 0.1017, 0.611], ["Ti", "4e", 0.5, 0.1034, 0.8152], ["Ti", "4e", 0.5, 0.2471, 0.962], ["O", "2b", 0.5, 0, 0.5235], ["O", "2b", 0.5, 0, 0.8993], ["O", "4e", 0.5, 0.1889, 0.7114], ["S", "2a", 0, 0, 0.5479], ["S", "2a", 0, 0, 0.8739], ["S", "4c", 0.27, 0, 0.2116], ["S", "4c", 0.318, 0, 0.7102], ["S", "4d", 0, 0.1276, 0.3484], ["S", "4d", 0, 0.1378, 0.087], ["S", "4d", 0, 0.1649, 0.7013], ["S", "4e", 0.5, 0.131, 0.0806], ["S", "4e", 0.5, 0.1312, 0.3448], ["S", "8f", 0.2823, 0.1708, 0.882], ["S", "8f", 0.2851, 0.1736, 0.5375]], "relaxed_in": "r²SCAN", "starting_structure": "a calculated one from the Materials Project"}, "ground_state": {"method": "r²SCAN", "program": "our DFT code", "energy_above_hull_meV_per_atom": 18, "magnetic_order": "ferromagnetic"}, "notes_on_the_results": {"notes": ["The remaining notes are on the crystal's structure and ground state.", "The crystal's relaxation began in space group Pm with 46 atoms in the primitive cell, and ended within 0.03 Å of the higher symmetry of space group Amm2.", "Without a U, the gap in r²SCAN of a compound with moments on an open d shell can be several times too narrow."]}, "run_times": {"this_property": ["Our DFT code, r²SCAN single point with density of states (46 atoms, 36 k-points, 252-point k-mesh for the density of states, spin-polarised): 16 min on 16 vCPUs (AMD EPYC)."]}}